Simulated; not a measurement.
{"formula": "Na3SiSe4", "space_group": "P2_1/c", "property": "point defect", "of": {"defect": "N on Se's site", "site": ["Se", "4e", 0.4791, 0.1512, 0.2202]}, "method": {"name": "HSE06 supercell at one k-point, with the atoms held where r²SCAN+rVV10 left them after a search in PBEsol, and corrected for its size", "program": "VASP 6.6.1, with our DFT code for the band gap and the permittivities, our DFT code for the search for higher spins, and pydefect 0.10.1 for the correction"}, "notes": ["Only the nearest neighbours are listed, so longer bonds may be left out.", "The remaining notes are on the crystal's structure and ground state.", "The gap in r²SCAN+rVV10 is typically 20 to 30% too narrow, by our tests."], "caution": "Some of these results are doubtful; see the notes after them.", "values": {"host_band_gap_eV": 2.73, "stable_charges": [1, 0, -1], "transition_levels": [{"charges": "+1/0", "above_valence_band_eV": null, "below_conduction_band_eV": null}, {"charges": "0/-1", "above_valence_band_eV": 1.36, "below_conduction_band_eV": 1.37}]}, "structure": {"cell": {"a": 7.256, "b": 16.859, "c": 13.624, "beta": 98.96}, "sites": [["Na", "4e", 0.0137, 0.202, 0.2848], ["Na", "4e", 0.0537, 0.5505, 0.7185], ["Na", "4e", 0.2468, 0.0659, 0.5004], ["Na", "4e", 0.2972, 0.6703, 0.9913], ["Na", "4e", 0.4278, 0.6118, 0.4788], ["Na", "4e", 0.4272, 0.1727, 0.7675], ["Si", "4e", 0.1128, 0.2243, 0.0277], ["Si", "4e", 0.3923, 0.5265, 0.231], ["Se", "4e", 0.058, 0.1812, 0.6365], ["Se", "4e", 0.1403, 0.6808, 0.5753], ["Se", "4e", 0.139, 0.5662, 0.1266], ["Se", "4e", 0.1975, 0.1077, 0.1177], ["Se", "4e", 0.3233, 0.0323, 0.8674], ["Se", "4e", 0.3362, 0.2341, 0.4431], ["Se", "4e", 0.4072, 0.5431, 0.8469], ["Se", "4e", 0.4791, 0.1512, 0.2202]], "relaxed_in": "r²SCAN+rVV10", "starting_structure": "a calculated one from the Materials Project"}, "ground_state": {"method": "r²SCAN+rVV10", "program": "our DFT code", "energy_above_hull_meV_per_atom": 1, "magnetic_order": "none"}, "notes_on_the_results": {"notes": ["Charges from +1 to −1 were calculated, in a supercell of 128 atoms whose images lie 14.4 Å apart. There, at one mean-value k-point, away from Γ, VASP relaxed eleven defect structures with PBEsol, and then, with r²SCAN+rVV10, the best at each charge that the defect held. A relaxation stops, often at its first step in the second functional, once it is predicted to gain under 4 meV more in the first or 8 meV in the second, and that gain is counted. One that runs out of steps may have up to 50 meV left. The size correction (after Kumagai and Oba) uses a static permittivity of 8.1 to 8.5 by axis. Of three sites it is on the one that is lowest at a charge of −1, by 0.65 and 0.71 eV in PBEsol. Its other charges were started only there, and on another site its levels may differ. Of the eight sites that Se has, only three were calculated.", "VASP then ran HSE06 on three of the defect's structures and on the perfect cell, with the atoms held. Those are the states that were stable in r²SCAN or might become so, and the hybrid hasn't tested any other charge. The valence-band top is the perfect cell's highest level, moved by r²SCAN's step from its k-point to the true top, and the gap of 2.7 eV is HSE06's by our DFT code.", "As the Fermi level rises through the gap, the defect's charge goes from +1 to 0, then −1. (0/−1) lies 1.36 eV above the valence-band top and 1.37 eV below the conduction-band bottom.", "At a charge of −1, it has 1 Si at 1.73 Å and 1 Se at 1.92 Å, where Se had 1 Si at 2.35 Å and 1 Se at 2.40 Å, and lies 0.3 Å off the site, and one Na atom has moved 0.8 Å towards the defect's site. At a charge of 0, with one unpaired electron and 62% of the atoms' spin on one N, it has 1 Si at 1.79 Å and 1 Se at 1.82 Å, where Se had 1 Si at 2.35 Å and 1 Se at 2.40 Å, and lies 0.6 Å off the site. At a charge of +1, it has 1 Se at 1.77 Å and 1 Si at 1.79 Å, where Se had 1 Si at 2.35 Å and 1 Se at 2.40 Å, and lies 1.0 Å off the site.", "Where a closed shell's last filled and first empty orbitals lay close in energy and were at least partly localised, our DFT code relaxed it in r²SCAN+rVV10 both without spin and as a triplet. For the charge of +1, where they lay 0.25 eV apart, the triplet puts a hole into the valence band, and so isn't counted as a state of the defect; its total energy is 0.01 eV higher than the closed shell's. With the true, wider gap the defect might hold such a triplet, so the spin at +1 is unsure in r²SCAN+rVV10. Our DFT code then ran HSE06 on both spins, each held at its own structure in r²SCAN+rVV10. In HSE06 the triplet at +1 puts a carrier into a band. At the closed shell's structure instead, the triplet lies 0.44 eV higher than the closed shell. No state with opposed spins and no net moment was sought.", "At a charge of +1, HSE06 leaves a force of 0.8 eV/Å, net of any in the perfect cell, on an atom, so that state might gain up to some tenths of an eV by relaxing.", "The level (+1/0) lies so near the valence-band top that the charge +1 may not be stable. In the study in r²SCAN, the last hole at a charge of +1 is bound hardly more deeply, if at all, than one that traps itself in the perfect crystal, which gains 0.31 eV with its self-interaction avoided. So it may belong or pass to the host, and that charge may not be stable. HSE06 often makes so wide a gap too narrow, by a few tenths of an eV or, in the widest, by over 2 eV, so levels may lie further from one edge or both than is given, and one just inside the true gap may be missed.", "With two or more holes, this defect may have a lower structure than the search found, since the atoms around it can then bond or move in more ways than were tried. So the values that this is likeliest to change aren't given, and the others are for the structures that were found."], "on_the_method": {"known_error": "Only two deep acceptors' levels were checked, which were 0.06 and 0.13 eV deeper than measured."}}, "run_times": {"this_property": ["Our DFT code, r²SCAN single point, 2 runs (64 atoms): 12 s (8 k-points) and 80 s (36 k-points) on 16 vCPUs.", "Our DFT code, r²SCAN single point with band energies, 3 runs (64 atoms): from 56 s (16 k-points, bands at 4 k-points) to 1.8 min (8 k-points, bands at 34 k-points) on 16 vCPUs (Intel Xeon), summing to 4.2 min.", "Our DFT code, HSE06 single point with band energies (64 atoms, 3 k-points, bands at 2 k-points): 11 min on 32 vCPUs (Intel Xeon).", "Our DFT code, r²SCAN DFPT Γ-point phonons, permittivity and Born charges with their ground state (64 atoms, 12 k-points, further k-points of its own for the field's response): 11 min on 16 vCPUs (AMD EPYC).", "pydefect, finite-size charge corrections, 15 runs: 2 to 5 s each on 4 vCPUs, summing to 43 s.", "Our DFT code, r²SCAN+rVV10 relaxation of a supercell's atoms, to compare its spins (128 atoms, 1 k-point, 3 steps): 7.4 min on 4 vCPUs (Intel Xeon).", "Our DFT code, r²SCAN+rVV10 relaxation of a supercell's atoms, to compare its spins (128 atoms, 1 k-point, spin-polarised, 6 steps): 9.5 min on 16 vCPUs (Intel Xeon).", "Our DFT code, HSE06 single point of a supercell, to compare its spins, 3 runs (128 atoms, 1 k-point): from 3.9 min to 20 min (spin-polarised) on 16 vCPUs (Intel Xeon), summing to 36 min.", "Its runs, timed or not, include those on the perfect crystal, and the semilocal search for the defect's structures."]}}